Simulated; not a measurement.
{"property": "core-level binding energies and their shifts (XPS)", "surface": "bare GaN(10-10)", "species": "HBr (hydrogen bromide), after a reaction on the surface. It is split into Br (bonded to the surface's Ga) and H (bonded to the surface's N). Within the adsorbate 1 Br–H bond opened.", "structure_from": "r²SCAN+rVV10 in our DFT code relaxed it, after a search with a learned potential. That search was for the whole adsorbate and met this product on the way, so other products may lie lower, and the barrier to it wasn't calculated. In that functional it lies at -3.30 eV from the clean slab and the free adsorbate.", "series": ["Core levels of the products of the adsorption of the hydrides of Ge, As, Se and Br on bare GaN(10-10), changing the element", "Core levels of the products of the adsorption of the hydrogen halides on bare GaN(10-10), changing the halogen", "Core levels of the products of the adsorption of HBr on the bare nonpolar faces of hexagonal semiconductors, changing the compound", "Core levels of the products of the adsorption of HBr on GaN(10-10), changing how the surface is ended"], "slab": "The slab was cut from the bulk crystal, with 4 bilayers and a bare, relaxed back. The lowest 2 are held. Here its cell has 48 Ga, 48 N, Br and H in all, on 0.99 nm², which makes 1.01 of the added species per nm².", "definition": "A binding energy is the energy that takes one electron out of that atom's core shell, with the other electrons relaxed and the nuclei held, as in the main line of an X-ray photoelectron spectrum (XPS). It counts from the clean face's vacuum level, with the substrate's own lines held where they are on the clean face, as spectra are aligned in practice. A measured spectrum counts from the sample's Fermi level, and so lies several eV lower, so it's the distances between the lines here, the substrate's included, that compare with one. A shift is this line less the other, so that a positive one is a higher binding energy. Its initial-state part is the change in the depth of the shell's Kohn–Sham level without a hole, and its final-state part is the rest, which is negative where the hole is better screened. Satellites, multiplets and vibrations are left out.", "method": "Plane-wave PAW DFT in VASP 6.6.1, in r²SCAN, HSE06 and PBEsol, all on that one structure, with a cutoff of 450 eV, real-space projectors, Gaussian smearing of 0.05 eV, the Γ point, and the Coulomb kernel cut off across the vacuum. The PAW files are Ga_d, N_GW, Br_GW and H. Each energy is the difference of two self-consistent total energies, with and without the hole (ΔSCF). The hole is spherical and has no spin, and the rest of the core is frozen. The runs have no spin. The electron leaves the slab. Our own classical correction turns the thin slab, with a hole in every cell, into a thick solid with one hole. It treats the hole as a charge in a layered dielectric (after Komsa and Pasquarello, Phys. Rev. Lett. 110, 095505, 2013), whose permittivity is the slab's own answer to a field in r²SCAN. With a hole the bands' fillings are held, with few or no empty bands, so VASP's warnings of too few bands and of their order are expected. The energy is minimised until a step gains under 3 meV, or for at most 16 steps (twice, if those still gain over 30), in PBEsol from the ground state's orbitals, and then in each other functional from the last one's. That aims at the state which grows out of the ground state, though where the hole pulls an empty level down, electrons can drift into it. Charges are Bader's, from critic2, and count the hole's own. They're only a rough guide to a shift, since a hole makes its atom's basin swell, and the border between two atoms of one element moves easily. So a species' gain of Bader electrons overstates what the hole draws from the slab, most of all where its atom is bonded to the surface. A bond here is a distance within about 0.4 Å of the sum of two covalent radii.", "scale": "The calculation gives only differences, so each functional is made to match one measured line of each element, which no shift depends on: Br 3d5/2 at 77.36 eV in HBr gas (as given by Beach, 1985); Ga 2p3/2 at 1116.4 eV from the Fermi level in gallium (as given by the X-Ray Data Booklet), with HSE06 made to match r²SCAN on GaMe3 gas instead; N 1s at 405.52 eV in NH3 gas (as given by Jana and Herbert, 2023). ", "known_errors": "Our lab check was on OH, water and small molecules on oxides, half of them on TiO₂. r²SCAN missed 14 measured shifts between two lines of one element in one sample by 0.30 eV on average, or 11% of their mean size (HSE06 by 0.31 eV and PBEsol by 0.29 eV), and by 1.1 at most, and had the right sign in 14 of the 14 of 0.2 eV or more. It missed 4 distances between lines of unlike elements by 0.34 eV on average, or 0.16% (HSE06 by 0.26 eV and PBEsol by 0.53 eV), and by 0.5 at most. That met our own marks. It had no case like this one, with such a species on this sort of substrate, so these values' errors may be larger. The scale of Ga is set in a metallic crystal, and carries over to other materials less well. On such scales r²SCAN's binding energies of gases were off from measurements by -0.1 to +0.1 eV for Sn, -1.2 to -0.3 eV for Ti, -1.1 to -0.3 eV for Cr, +0.3 to +0.4 eV for Fe and +0.2 to +0.9 eV for Co (at most 0.3%), and no other element was tested. A distance between such a line and another element's has that error too, and shifts between like compounds should be surer. On the molecules by which we chose the PAW files, r²SCAN's shifts differed on average from those of all-electron PySCF, whose whole core relaxes, by 0.08 eV for Br (3%; 4 molecules; 0.01 eV in the final-state part alone), 0.04 eV for Ga (2%; 4 molecules; 0.29 eV in the final-state part alone) and 0.04 eV for N (1%; 8 molecules; 0.02 eV in the final-state part alone). In tests on a few insulators and semiconductors, a line moved by 0.03 eV on average and 0.16 at most with the holes twice as far apart, at the same coverage (21 holes, in PBEsol); by 0.03 eV on average and 0.10 at most with a thicker slab (9 holes, in PBEsol); by 0.01 eV on average and 0.08 at most with a finer k-mesh (15 holes, in PBEsol); by 0.03 eV on average and 0.13 at most with a cutoff of 600 eV and exact projectors (9 holes, in r²SCAN). Between our thin slabs of one compound, the distance of the substrate's own lines from each other varies by up to about 0.4 eV (0.7 in SrTiO₃). No shift of a surface species from a free molecule was checked against measurements, and such a one also has the error of the face's vacuum level. The lines are for this coverage, and include the field of the species in the other cells. In three PBEsol tests outside metals, a quarter of the coverage moved a line by 0.14 to 0.37 eV, or 14 to 27% of the species' change to the vacuum level. A line also depends on its structure: bonds 0.02 Å shorter moved one molecule's Hf 4f by 0.22 eV.", "substrate": {"about": "Its own lines are of a hole on one atom near the clean slab's middle, which is only 5 Å under its outermost atoms, moved by their initial-state shifts to the mean of that element's atoms there.", "binding_energy_eV": {"Ga 2p3/2": {"r²SCAN": 1121.56, "HSE06": 1121.52, "PBEsol": 1121.49}, "N 1s": {"r²SCAN": 401.79, "HSE06": 401.79, "PBEsol": 402.08}}, "electronic_permittivity_in_the_slab's_middle_in_r²SCAN": 5.9, "change_of_the_vacuum_level_from_the_clean_face's_in_r²SCAN_eV": 0.45}, "lines": [{"line": "Br 3d5/2", "atom": "Br1", "which_is": "Br, bonded to Ga of the surface", "atoms_like_it_with_itself": 1, "bond_lengths_ang": {"surface Ga": [2.32]}, "height_over_the_clean_face's_outermost_heavy_atom_ang": 2.3, "binding_energy_eV": {"r²SCAN": 73.7, "HSE06": 73.66, "PBEsol": 73.76}, "shifts": [{"from": "free HBr's Br bonded to H", "eV": {"r²SCAN": -3.66, "HSE06": -3.7, "PBEsol": -3.6}, "initial-state_part_in_r²SCAN_eV": -1.23, "final-state_part_in_r²SCAN_eV": -2.43}], "in_r²SCAN": {"bader_charge_without_and_with_the_hole_e": [-0.57, 0.14], "species'_gain_of_bader_electrons_with_the_hole": 0.29, "correction_for_the_hole's_images_already_included_eV": 3.48}}, {"line": "Ga 2p3/2", "atom": "Ga2", "which_is": "surface Ga bonded to 3 N, and to Br of the species", "atoms_like_it_with_itself": 1, "bond_lengths_ang": {"N": [1.94, 1.94, 1.95], "species Br": [2.32]}, "height_over_the_clean_face's_outermost_heavy_atom_ang": 0.1, "binding_energy_eV": {"r²SCAN": 1122.15, "HSE06": 1122.14, "PBEsol": 1122.04}, "shifts": [{"from": "the substrate's own line", "eV": {"r²SCAN": 0.59, "HSE06": 0.63, "PBEsol": 0.55}, "initial-state_part_in_r²SCAN_eV": 0.38, "final-state_part_in_r²SCAN_eV": 0.21}], "in_r²SCAN": {"bader_charge_without_and_with_the_hole_e": [1.57, 1.86], "correction_for_the_hole's_images_already_included_eV": 3.18}}, {"line": "N 1s", "atom": "N3", "which_is": "surface N bonded to H and 3 Ga", "atoms_like_it_with_itself": 1, "bond_lengths_ang": {"H": [1.02], "Ga": [1.93, 1.93, 1.95]}, "height_over_the_clean_face's_outermost_heavy_atom_ang": 0.0, "binding_energy_eV": {"r²SCAN": 402.65, "HSE06": 402.66, "PBEsol": 402.84}, "shifts": [{"from": "the substrate's own line", "eV": {"r²SCAN": 0.87, "HSE06": 0.87, "PBEsol": 0.76}, "initial-state_part_in_r²SCAN_eV": 0.15, "final-state_part_in_r²SCAN_eV": 0.72}], "in_r²SCAN": {"bader_charge_without_and_with_the_hole_e": [-1.5, -1.33], "correction_for_the_hole's_images_already_included_eV": 3.11}}], "agreement_of_the_functionals": {"shifts_whose_sign_they_agree_on": 3, "shifts_whose_sign_they_disagree_on": 0, "their_mean_span": "0.10 eV, or 6% of the shifts' mean size"}, "clean_face's_top_atoms'_binding_energies_in_r²SCAN_eV": ["N bonded to 3 Ga, 0.0 Å deep: 400.98", "Ga bonded to 3 N, 0.3 Å deep: 1122.21", "Ga bonded to 4 N, 0.8 Å deep: 1121.22", "N bonded to 4 Ga, 0.9 Å deep: 402.21"], "structure": {"about": "In Å, with z along the outward normal. The atoms with lines are numbered, and the rest of the species and the slab's nearest atoms follow.", "cell_ang": [[10.845, 0.0, 0.0], [-4.937, 9.095, 0.0], [0.0, 0.0, 22.0]], "atoms": ["Br1 0.00 0.00 0.00", "Ga2 -0.22 0.41 -2.27", "N3 -1.15 2.12 -2.37", "H -1.29 2.37 -1.39", "Ga -2.89 1.90 -3.19", "Ga -0.02 3.46 -3.19", "N -1.31 -0.89 -3.21", "N 1.46 0.61 -3.21", "N -2.55 1.38 -5.06", "N 0.22 2.89 -5.06", "Ga -5.34 6.49 -3.12", "Ga -2.53 8.01 -3.12", "N -3.78 3.62 -3.22", "N -0.98 5.14 -3.22", "N -3.94 0.62 -2.32", "N 1.63 3.64 -2.32", "Ga -3.08 -0.96 -2.56", "Ga 2.48 2.06 -2.56", "Ga -1.61 -0.33 -5.08", "Ga 1.15 1.17 -5.08", "N -3.63 6.68 -2.38", "Ga -2.78 5.12 -2.62"]}, "run_times": ["the ground state of a slab in VASP, in PBEsol and then r²SCAN and then HSE06, with its answer to a field (98 atoms): 1,870 s on 16 vCPUs (Intel Xeon).", "a core hole of a slab in VASP, in PBEsol and then r²SCAN and then HSE06, 3 runs (98 atoms): 772 to 1,373 s each on 16 vCPUs (AMD EPYC, Intel Xeon)."]}